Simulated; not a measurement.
{"formula": "Rb3Np2O5F2", "space_group": "Cmmm", "property": "electric field gradients and quadrupole couplings", "method": {"name": "r²SCAN+U (U = 1 eV on Np)", "program": "dft", "known_error": "In our tests on 74 crystals, none a known magnet or with a U, 83 quadrupole couplings lay typically 10% from the measured ones, but small ones can be far off, and in four salts with nearly degenerate d orbitals Fe's Mössbauer splittings were mostly 1.6 to 3 times too large."}, "notes": ["The gradients are for atoms at rest. Vzz is the tensor's principal value of largest size. A coupling is the size of eQVzz/h, for the isotope's tabulated quadrupole moment Q (Stone, IAEA, INDC(NDS)-0833, 2021). A site's number counts its element's sites in the structure's order.", "Spin–orbit coupling is left out, which can move the gradients at and beside Np. In our tests it moved some heavy elements' by next to nothing, and Bi's in Bi₂Se₃ by over half.", "The gradients are those of the magnetic state, whose order, uneven filling of the orbitals or slight distortion can give a site a gradient or an asymmetry that the structure's symmetry forbids. Where it makes a site's atoms differ, the largest is given. An NQR line leaves out the hyperfine field of that order, which would split it.", "The remaining notes are on the crystal's structure and ground state.", "The ground state's moments on neptunium are the spins alone, without the orbital moments that spin–orbit coupling brings. The real moments on neptunium, and their order, may be quite different, or they may vanish.", "With spin–orbit coupling a gap in r²SCAN+U is usually too narrow, so it needn't be nearer the real one than the gap without.", "r²SCAN+U can choose the wrong magnetic order, or give one to a crystal that really has none.", "With a U, an order of the f orbitals can distort a crystal far more than it really does."], "caution": "Some of these results are doubtful; see the notes after them.", "structure": {"cell": {"a": 6.117, "b": 23.516, "c": 6.116}, "sites": [["Rb", "2a", 0, 0, 0], ["Rb", "2c", 0.5, 0, 0.5], ["Rb", "4i", 0, 0.1879, 0], ["Rb", "4j", 0, 0.312, 0.5], ["Np", "4i", 0, 0.4073, 0], ["Np", "4j", 0, 0.0923, 0.5], ["O", "2b", 0.5, 0, 0], ["O", "2d", 0, 0, 0.5], ["O", "16r", 0.2421, 0.4024, 0.2423], ["F", "4i", 0, 0.3064, 0], ["F", "4j", 0, 0.1921, 0.5]], "relaxed_in": "r²SCAN+U (U = 1 eV on Np)", "starting_structure": "a calculated one from the Alexandria database"}, "values": {"sites": {"Rb1": {"Vzz_1e21_V_per_m2": -1.47, "asymmetry": 0.4, "Vzz_axis": "along a (towards a neighbouring O)", "isotope": "87Rb", "quadrupole_coupling_size_MHz": 4.74, "highest_NQR_line_MHz": 2.43}, "Rb2": {"Vzz_1e21_V_per_m2": -1.46, "asymmetry": 0.38, "Vzz_axis": "along c (towards a neighbouring O)", "isotope": "87Rb", "quadrupole_coupling_size_MHz": 4.73, "highest_NQR_line_MHz": 2.42}, "Rb3": {"Vzz_1e21_V_per_m2": -3.73, "asymmetry": 0.29, "Vzz_axis": "along b (towards a neighbouring F)", "isotope": "87Rb", "quadrupole_coupling_size_MHz": 12.0, "highest_NQR_line_MHz": 6.11}, "Rb4": {"Vzz_1e21_V_per_m2": -3.2, "asymmetry": 0.35, "Vzz_axis": "along b (towards a neighbouring F)", "isotope": "87Rb", "quadrupole_coupling_size_MHz": 10.3, "highest_NQR_line_MHz": 5.27}, "Np1": {"Vzz_1e21_V_per_m2": null}, "Np2": {"Vzz_1e21_V_per_m2": null}, "O1": {"Vzz_1e21_V_per_m2": 0.87, "asymmetry": 0.01, "isotope": "17O", "quadrupole_coupling_size_MHz": 0.541, "highest_NQR_line_MHz": 0.162}, "O2": {"Vzz_1e21_V_per_m2": 0.44, "asymmetry": 0.01, "isotope": "17O", "quadrupole_coupling_size_MHz": 0.27, "highest_NQR_line_MHz": 0.081}, "O3": {"Vzz_1e21_V_per_m2": 2.11, "asymmetry": 0.94, "isotope": "17O", "quadrupole_coupling_size_MHz": 1.31, "highest_NQR_line_MHz": 0.35}, "F1": {"Vzz_1e21_V_per_m2": 2.04, "asymmetry": 0.37}, "F2": {"Vzz_1e21_V_per_m2": 1.83, "asymmetry": 0.01}}}, "ground_state": {"method": "r²SCAN+U", "program": "dft", "energy_above_hull_meV_per_atom": 53, "magnetic_order": "antiferromagnetic", "kind_of_order_is_decided_in_this_method": false}, "notes_on_the_results": {"notes": ["In 10²¹ V/m², Vzz comes out as +21.2 (asymmetry 0.54) at Np1 and +10.7 (asymmetry 0.46) at Np2. That isn't given as a value, since the f shell may be partly filled, and this calculation can't be relied on for which of its orbitals are filled.", "Where the asymmetry is near 1, Vzz's sign and axis say little.", "The remaining notes are on the crystal's structure and ground state.", "The crystal's relaxation began in space group I4/mmm with 12 atoms in the primitive cell, and didn't keep that symmetry.", "The magnetic order is undecided, since the lowest states are too close to rank with confidence.", "The gap depends on the order: in r²SCAN+U and on the same k-points, another state, with a net moment of 1.0 μB per formula unit, has a gap that is 0.13 eV narrower.", "The electrons with a U may settle in several states, and this is the lowest that a search found in this cell."]}, "run_times": {"this_property": ["r²SCAN+U single point with electric field gradients (24 atoms, 100 k-points, spin-polarised): 6.6 min on 16 vCPUs (Intel Xeon)."]}}